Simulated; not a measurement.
{"material": "amorphous SiO₂/largely crystalline HfO₂ with an oxide layer of 75% Rb and 25% U", "family": "dipole layers between amorphous silica and largely crystalline hafnia", "design": {"dopant": "Rb", "codopant": "U", "share": 25}, "added_cations_1e14_per_cm2": {"Rb": 5.44, "U": 1.81}, "method": "Learned potentials made this structure. NEP89 quenched the two films, and PET-MAD relaxed them, and then, with every mass set to 25 u, melted the middle of the stack at 5000 K, held it at 3200 K for 4.5 ps, cooled it to 1400 K in 9 ps and then to 100 K, and relaxed it. r²SCAN at 500 eV (PAW, Γ point, dipole correction) then relaxed it for up to 12 steps, towards 0.12 eV/Å. Atoms tagged 0 stayed where the potentials put them, and those tagged 2 moved as one body. The undoped stacks' and crystalline oxides' values were calculated beforehand in the DFT code, with the same PAW files. A threshold shift is the vacuum step of a blank, which is the same stack with a layer of HfO₂, less this stack's.", "check_against_measurements": "This method missed its check: for six elements, differences between mean shifts were 0.32 V off, where 0.25 was allowed and predicting no change gives 0.44. That supports a large change's direction, and not its size. The other quantities are unchecked. No measured shift was compared for Rb. No measured shift was compared for U.", "limits": "There is no silicon channel, gate metal or fixed charge, and the layer was put at the interface by hand. The potentials have no explicit long-range electrostatics. PET-MAD's energies favour large dipoles more than r²SCAN's do, so it probably exaggerates differences between layers. The slab's free faces can set its gap. The melt's height is fixed by an assumed volume for each oxide, which the added thickness mostly repeats.", "note": "This is one small glass. Its step scatters from glass to glass by 0.6 to 1.2 V, depending on the layer, so only the mean of many is a prediction. A state's shares are as the DFT code divides it among the atoms, and another division would give other shares.", "zero_of_the_shifts": "The blank only adds HfO₂ to HfO₂, which should shift nothing, yet its vacuum step lies 0.26 ± 0.05 V from that of the stack with no layer, for an unknown cause. So the zero of these shifts is unsure by about that much, and those from the blank were mostly more negative than the measured ones.", "threshold_shift_of_all_cells_V": {"mean": -1.321, "standard_error": 0.109, "cells": 113, "mean_from_the_stack_with_no_layer": -1.048}, "r2SCAN": {"vacuum_step_hafnia_less_silica_eV": 1.185, "slab_gap_eV": 2.291, "highest_filled_state_shares": {"Si": 0.0, "O": 0.95, "Hf": 0.05, "Rb": 0.0, "U": 0.0}, "lowest_empty_state_shares": {"Si": 0.0, "O": 0.09, "Hf": 0.0, "Rb": 0.0, "U": 0.9}, "threshold_shift_V": -3.098, "largest_force_left_eV_per_angstrom": 0.083, "dopants": {"Rb": {"effective_coordination_number": 5.3, "oxygen_bond_angstrom": 2.883, "share_of_its_oxygens_on_Si": 0.55, "share_of_its_oxygens_on_Hf": 0.32}, "U": {"effective_coordination_number": 4.04, "oxygen_bond_angstrom": 1.978, "share_of_its_oxygens_on_Si": 0.11, "share_of_its_oxygens_on_Hf": 0.44}}, "Si_O_Si_bridges": 46, "oxygens_on_one_Si": 4, "O_O_bonds": 0}, "structure_from_the_learned_potentials": {"cell_angstrom": [10.5, 10.5, 30.0], "elements": "Si Si O O O O Si Si O Si Si Si O O Si O O O O O Si Si Si O Si Si O O Si Si O Si O O O O O Si Si O O O O O O O O O O O Si O Si O O O Si O O O Si O O O O O O O O Si Si O O O O O O O O Hf Hf O Hf Hf O O Hf O O Hf Hf O O O Hf O O O O O O O Hf O O Hf Hf Hf Hf O O Hf Hf O O O Hf Hf O O O O O O Hf O O Hf Hf O O O O Hf O O Hf O O O Hf O Hf O Rb O U Rb O Rb Rb O O O O O O O Rb Rb U", "tags": "01010001011101111101010101100000111011110001101110110101101000011001101012222211222222211221121212121111111222211221222111212212121221111122111111111111111111111", "positions_angstrom": [[0.085, 1.847, 6.456], [1.136, 8.237, 9.536], [5.733, 1.923, 9.118], [1.649, 2.618, 11.565], [9.48, 2.924, 5.824], [9.494, 8.159, 6.396], [8.336, 3.964, 6.451], [1.326, 9.011, 12.555], [6.788, 7.422, 6.166], [3.322, 2.676, 11.591], [6.869, 1.37, 10.081], [4.988, 0.105, 11.827], [6.843, 3.628, 5.877], [3.398, 6.651, 11.851], [4.616, 7.615, 11.476], [5.118, 6.143, 14.345], [5.98, 6.876, 11.916], [10.263, 9.509, 12.681], [8.656, 5.58, 6.347], [8.078, 8.014, 13.001], [0.212, 9.227, 6.747], [0.484, 3.753, 11.455], [4.4, 2.756, 8.723], [9.884, 3.542, 12.637], [8.275, 7.118, 6.828], [8.871, 7.505, 9.869], [1.588, 9.004, 10.889], [4.267, 8.167, 5.384], [3.259, 9.254, 6.135], [3.869, 7.798, 8.503], [1.657, 8.867, 6.023], [5.261, 3.991, 6.138], [9.139, 4.408, 15.015], [8.281, 6.403, 10.889], [1.204, 7.432, 12.99], [4.216, 2.88, 5.513], [4.562, 9.089, 12.141], [7.161, 1.509, 12.796], [7.514, 6.639, 12.311], [3.732, 3.322, 10.074], [1.594, 2.156, 5.907], [10.28, 0.24, 6.26], [2.362, 7.375, 8.931], [4.752, 7.815, 9.856], [2.163, 9.873, 13.562], [8.092, 7.309, 8.448], [8.349, 1.488, 9.427], [3.804, 1.094, 11.392], [6.981, 2.336, 11.396], [3.715, 9.208, 7.705], [8.642, 3.992, 13.597], [8.637, 8.951, 10.605], [5.203, 6.975, 6.064], [6.47, 5.675, 16.497], [8.313, 3.641, 8.032], [8.162, 0.245, 12.612], [8.763, 9.3, 12.205], [0.012, 2.103, 8.057], [10.436, 7.174, 9.781], [4.516, 6.73, 7.503], [3.172, 1.799, 6.184], [5.078, 5.465, 5.438], [3.427, 1.845, 7.795], [1.229, 5.169, 11.671], [10.049, 3.588, 10.103], [3.462, 0.288, 5.627], [4.916, 3.97, 7.75], [5.737, 0.784, 13.146], [6.193, 0.006, 10.677], [9.313, 2.744, 8.926], [2.1, 6.104, 12.714], [0.502, 9.185, 8.365], [2.826, 7.907, 18.879], [4.284, 4.279, 22.803], [1.808, 2.524, 24.561], [4.617, 6.029, 24.614], [9.867, 2.522, 24.615], [1.808, 6.026, 24.561], [2.858, 0.754, 18.925], [9.373, 6.084, 19.255], [3.174, 9.526, 23.088], [7.057, 9.528, 24.559], [5.762, 7.775, 24.189], [0.51, 4.271, 24.19], [4.284, 0.777, 22.804], [1.757, 7.777, 22.602], [0.509, 7.773, 24.189], [7.972, 4.256, 19.061], [0.382, 6.066, 20.703], [0.513, 0.772, 24.19], [8.425, 9.525, 23.087], [8.913, 2.756, 17.184], [3.979, 3.415, 12.813], [9.537, 0.774, 22.803], [4.125, 2.51, 19.335], [7.007, 7.772, 22.602], [0.396, 2.482, 20.705], [1.808, 9.524, 24.561], [0.067, 0.724, 18.892], [7.058, 6.028, 24.562], [5.295, 4.17, 18.838], [2.917, 9.529, 20.957], [6.628, 4.295, 20.505], [2.786, 4.164, 18.964], [6.112, 3.264, 15.889], [1.521, 7.756, 20.434], [1.459, 4.289, 20.473], [3.173, 6.028, 23.088], [5.76, 0.775, 24.19], [4.616, 9.525, 24.614], [7.055, 2.524, 24.559], [4.16, 9.538, 19.376], [9.417, 9.535, 19.425], [9.868, 6.023, 24.612], [1.757, 4.276, 22.604], [5.618, 9.529, 20.778], [8.424, 2.522, 23.088], [8.424, 6.023, 23.087], [4.614, 2.529, 24.616], [8.148, 9.537, 20.998], [10.481, 4.262, 19.037], [0.071, 7.836, 18.889], [9.534, 4.271, 22.804], [3.76, 5.877, 16.936], [3.174, 2.528, 23.087], [7.007, 0.775, 22.603], [8.14, 2.47, 20.919], [5.759, 4.277, 24.191], [9.381, 2.455, 19.259], [7.004, 4.277, 22.605], [8.103, 6.054, 20.922], [1.757, 0.778, 22.603], [9.535, 7.774, 22.8], [6.697, 7.762, 20.449], [8.082, 7.897, 19.0], [2.916, 2.486, 20.954], [6.745, 0.772, 20.467], [2.905, 6.051, 20.798], [4.286, 7.777, 22.801], [9.867, 9.523, 24.614], [1.492, 0.775, 20.448], [0.398, 9.524, 20.796], [4.09, 6.009, 18.96], [5.585, 2.506, 20.752], [1.97, 7.86, 16.054], [8.092, 0.657, 18.991], [7.67, 4.262, 16.78], [6.228, 4.881, 9.99], [5.317, 7.89, 18.816], [4.492, 0.915, 15.603], [0.361, 1.333, 14.351], [7.702, 5.202, 13.009], [5.576, 6.037, 20.522], [9.031, 5.796, 17.272], [3.383, 3.313, 15.862], [7.782, 2.589, 13.785], [2.425, 5.463, 14.141], [5.313, 0.76, 18.873], [0.959, 4.444, 16.526], [7.121, 8.136, 16.445], [4.35, 4.732, 15.176]]}, "structure_after_r2SCAN": {"cell_angstrom": [10.5, 10.5, 30.0], "elements": "Si Si O O O O Si Si O Si Si Si O O Si O O O O O Si Si Si O Si Si O O Si Si O Si O O O O O Si Si O O O O O O O O O O O Si O Si O O O Si O O O Si O O O O O O O O Si Si O O O O O O O O Hf Hf O Hf Hf O O Hf O O Hf Hf O O O Hf O O O O O O O Hf O O Hf Hf Hf Hf O O Hf Hf O O O Hf Hf O O O O O O Hf O O Hf Hf O O O O Hf O O Hf O O O Hf O Hf O Rb O U Rb O Rb Rb O O O O O O O Rb Rb U", "tags": "01010001011101111101010101100000111011110001101110110101101000011001101012222211222222211221121212121111111222211221222111212212121221111122111111111111111111111", "positions_angstrom": [[0.085, 1.847, 6.456], [1.119, 8.218, 9.527], [5.733, 1.923, 9.118], [1.587, 2.59, 11.492], [9.48, 2.924, 5.824], [9.494, 8.159, 6.396], [8.336, 3.964, 6.451], [1.293, 8.983, 12.52], [6.788, 7.422, 6.166], [3.256, 2.644, 11.536], [6.866, 1.351, 10.081], [4.953, 0.109, 11.82], [6.843, 3.628, 5.877], [3.361, 6.659, 11.871], [4.592, 7.61, 11.501], [4.88, 5.994, 14.379], [5.957, 6.884, 11.971], [10.258, 9.552, 12.68], [8.656, 5.58, 6.347], [8.125, 7.953, 12.997], [0.212, 9.227, 6.747], [0.453, 3.763, 11.435], [4.4, 2.756, 8.723], [9.912, 3.6, 12.67], [8.275, 7.118, 6.828], [8.856, 7.486, 9.875], [1.552, 9.011, 10.858], [4.267, 8.167, 5.384], [3.259, 9.254, 6.135], [3.869, 7.798, 8.503], [1.657, 8.867, 6.023], [5.261, 3.991, 6.138], [8.992, 4.449, 15.034], [8.224, 6.383, 10.859], [1.091, 7.399, 12.885], [4.216, 2.88, 5.513], [4.554, 9.09, 12.136], [7.138, 1.472, 12.813], [7.504, 6.609, 12.307], [3.691, 3.317, 10.045], [1.594, 2.156, 5.907], [10.28, 0.24, 6.26], [2.362, 7.375, 8.931], [4.736, 7.789, 9.869], [2.215, 9.791, 13.483], [8.092, 7.309, 8.448], [8.34, 1.479, 9.406], [3.76, 1.071, 11.34], [6.989, 2.298, 11.402], [3.715, 9.208, 7.705], [8.62, 3.972, 13.602], [8.642, 8.93, 10.615], [5.203, 6.975, 6.064], [5.906, 5.423, 16.685], [8.313, 3.641, 8.032], [8.067, 0.16, 12.631], [8.765, 9.272, 12.222], [0.012, 2.103, 8.057], [10.42, 7.15, 9.753], [4.516, 6.73, 7.503], [3.172, 1.799, 6.184], [5.078, 5.465, 5.438], [3.427, 1.845, 7.795], [1.227, 5.169, 11.523], [9.995, 3.593, 10.108], [3.462, 0.288, 5.627], [4.916, 3.97, 7.75], [5.68, 0.805, 13.139], [6.156, -0.001, 10.659], [9.313, 2.744, 8.926], [2.016, 6.082, 12.652], [0.502, 9.185, 8.365], [2.157, 7.703, 18.859], [3.559, 4.099, 22.775], [1.083, 2.344, 24.532], [3.892, 5.849, 24.586], [9.142, 2.342, 24.587], [1.083, 5.846, 24.533], [2.171, 0.583, 18.917], [8.722, 5.934, 19.27], [2.449, 9.346, 23.06], [6.332, 9.348, 24.531], [5.037, 7.595, 24.161], [-0.215, 4.091, 24.162], [3.559, 0.597, 22.776], [1.031, 7.597, 22.574], [-0.216, 7.592, 24.161], [7.299, 4.061, 18.934], [-0.312, 5.908, 20.709], [-0.212, 0.592, 24.162], [7.7, 9.345, 23.059], [8.456, 2.57, 17.114], [3.865, 3.387, 12.768], [8.812, 0.593, 22.774], [3.43, 2.332, 19.34], [6.282, 7.592, 22.574], [-0.313, 2.302, 20.675], [1.083, 9.344, 24.532], [-0.608, 0.53, 18.884], [6.333, 5.848, 24.534], [4.593, 3.972, 18.851], [2.205, 9.344, 20.917], [5.967, 4.095, 20.446], [2.102, 3.998, 18.952], [5.87, 3.215, 15.575], [0.842, 7.589, 20.421], [0.768, 4.117, 20.465], [2.448, 5.848, 23.06], [5.034, 0.595, 24.162], [3.891, 9.345, 24.586], [6.329, 2.344, 24.531], [3.466, 9.359, 19.348], [8.735, 9.359, 19.418], [9.142, 5.843, 24.584], [1.032, 4.095, 22.576], [4.907, 9.36, 20.739], [7.698, 2.342, 23.06], [7.699, 5.843, 23.059], [3.889, 2.349, 24.588], [7.43, 9.369, 20.958], [9.811, 4.109, 19.032], [-0.592, 7.673, 18.877], [8.809, 4.091, 22.776], [3.196, 5.706, 16.909], [2.449, 2.348, 23.059], [6.281, 0.594, 22.575], [7.425, 2.324, 20.861], [5.034, 4.096, 24.163], [8.716, 2.274, 19.225], [6.279, 4.097, 22.576], [7.4, 5.841, 20.877], [1.032, 0.598, 22.575], [8.81, 7.594, 22.772], [6.004, 7.591, 20.419], [7.411, 7.709, 18.987], [2.193, 2.316, 20.929], [6.052, 0.597, 20.434], [2.208, 5.869, 20.783], [3.56, 7.597, 22.773], [9.142, 9.343, 24.586], [0.793, 0.593, 20.434], [-0.315, 9.346, 20.794], [3.434, 5.82, 18.97], [4.883, 2.314, 20.742], [1.219, 7.584, 16.111], [7.407, 0.497, 18.947], [7.327, 4.152, 16.679], [6.124, 4.782, 10.21], [4.651, 7.725, 18.781], [4.735, 0.84, 15.912], [1.024, 1.557, 14.238], [7.661, 5.142, 12.94], [4.898, 5.856, 20.484], [8.519, 5.727, 17.24], [3.112, 3.104, 15.83], [7.82, 2.536, 13.771], [2.19, 5.352, 14.05], [4.638, 0.59, 18.823], [0.627, 4.17, 16.648], [6.358, 7.922, 16.465], [4.048, 4.615, 15.223]]}, "run_times": ["melt and quench of 2 cells with the learned potential PET-MAD, 64 runs (161 atoms): 2,244 to 7,553 s each on 4 vCPUs (AMD EPYC, Intel Xeon).", "r²SCAN relaxation, 122 runs (161 atoms): 326 to 2,683 s each on 16 vCPUs (AMD EPYC, Intel Xeon).", "HSE06 single point, 2 runs (161 atoms): 611 to 837 s each on 16 vCPUs (AMD EPYC)."]}